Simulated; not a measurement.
{"formula": "LaYO3", "space_group": "C2", "property": "large polarons", "method": {"name": "r²SCAN, by Fröhlich's model and Feynman's solution of it, from the band masses, the Born charges and the vibrations at Γ", "program": "dft", "known_error": "In our tests on six simple semiconductors and halides, the electrons' coupling lay within 20% of the value that follows from measurements in five (listed by Devreese, arXiv:cond-mat/0004497) and was half of it in CuCl (whose measured phonon we took from memory), and holes, edges of d or f bands and compounds of Pb, Bi or Po weren't tested."}, "notes": ["Masses are in electron masses, at the polar phonons' energy from each band edge, and α is the Fröhlich coupling. The model leaves out short-range forces, which can trap a carrier whatever its α.", "Here k is in the reciprocal vectors of the cell that is given.", "The remaining notes are on the crystal's structure and ground state.", "The gap in r²SCAN is typically 20 to 30% too narrow, by our tests."], "caution": "The crystal's structure or ground state is in some doubt; see the notes after the results.", "structure": {"cell": {"a": 15.567, "b": 10.954, "c": 11.018, "beta": 134.92}, "sites": [["La", "2a", 0, 0, 0], ["La", "2a", 0, 0.4953, 0], ["La", "4c", 0.0269, 0.7777, 0.7741], ["La", "4c", 0.0336, 0.278, 0.2872], ["La", "4c", 0.2481, 0.0284, 0.9665], ["Y", "2b", 0, 0.0614, 0.5], ["Y", "2b", 0, 0.559, 0.5], ["Y", "4c", 0.2437, 0.7788, 0.7382], ["Y", "4c", 0.2484, 0.2778, 0.7458], ["Y", "4c", 0.2487, 0.5279, 0.5343], ["O", "4c", 0.1081, 0.9092, 0.6978], ["O", "4c", 0.1137, 0.411, 0.5221], ["O", "4c", 0.1156, 0.6517, 0.0206], ["O", "4c", 0.1182, 0.1801, 0.7449], ["O", "4c", 0.1216, 0.1498, 0.2201], ["O", "4c", 0.122, 0.6713, 0.4853], ["O", "4c", 0.1276, 0.3681, 0.995], ["O", "4c", 0.1301, 0.8788, 0.2712], ["O", "4c", 0.1473, 0.6387, 0.769], ["O", "4c", 0.1534, 0.1329, 0.5233], ["O", "4c", 0.1536, 0.9119, 0.0278], ["O", "4c", 0.1591, 0.4181, 0.2934]], "relaxed_in": "r²SCAN", "starting_structure": "a guess, made by putting other elements into another crystal's structure, and relaxing or resizing it with learned potentials"}, "values": {"electron_frohlich_coupling": 2.21, "electron_polaron_binding_meV": 154, "electron_polaron_mass_m_e": 1.0, "hole_frohlich_coupling": null, "hole_polaron_binding_meV": null, "hole_polaron_mass_m_e": null, "mean_longitudinal_polar_phonon_meV": 68}, "ground_state": {"method": "r²SCAN", "program": "dft", "energy_above_hull_meV_per_atom": 29, "magnetic_order": "none"}, "notes_on_the_results": {"notes": ["ε∞ is 3.90 and ε₀ is 15.3, and 1/ε∞ − 1/ε₀, as a mean over directions, is 0.191. The longitudinal polar modes that screen most lie at about 67 meV.", "Electrons, at Γ: the conductivity mass is 0.66, and α uses ⟨√m⟩² = 0.66. Summed over the polar modes, α is 2.21, and with a mean phonon of 68 meV the length √(ħ/2mω) is 9.2 Å. The polaron is bound by 154 meV, and its mass is 1.0.", "Holes, at the zone-boundary point k = (1, 0, 0): the conductivity mass is 2.5, and α uses ⟨√m⟩² = 3.0. Summed over the polar modes, α is 4.69, and with a mean phonon of 68 meV the length √(ħ/2mω) is 4.3 Å. The polaron is bound by 340 meV, and its mass is 11. With the band's anisotropy, the coupling is taken to add to the polaron's mass as α = 5.17 would in a round band. By direction and band, the masses run from about 1.5 to 6.4 or more, so one mass stands for them only roughly. So heavy a carrier, with so short a length, may really be a small polaron, which this model doesn't describe. None of these numbers for the holes counts as a value, since in r²SCAN another valley at the zone-boundary point k = (0, 0, 0.5), or a flat stretch of the band, lies within 0.05 eV of their edge, and the model leaves that out.", "The remaining notes are on the crystal's structure and ground state.", "Another structure of this formula, one from the Materials Project in space group Pnma, lies 13 meV per atom below the crystal."]}, "run_times": {"this_property": ["r²SCAN DFPT Γ-point phonons, permittivity and Born charges with their ground state (40 atoms, 16 k-points, further k-points of its own for the field's response): 2.9 min on 16 vCPUs (AMD EPYC).", "r²SCAN single point with band energies, 5 runs (40 atoms, 16 k-points): from 21 s (bands at 15 k-points) to 1.9 min (bands at 105 k-points) on 16 vCPUs (AMD EPYC), summing to 4.8 min.", "Together these used 2.0 vCPU-hours."]}}